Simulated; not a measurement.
{"formula": "V12Cr", "space_group": "R-3m", "property": "magnetocrystalline anisotropy and orbital moments", "method": {"name": "r²SCAN with spin–orbit coupling, in the projected form, by second variation, summed by tetrahedra", "program": "dft", "known_error": "On 20 ferromagnetic metals in our tests, given their measured structures and orders, it had the measured easy direction for 16 and the anisotropy constant within a factor of two for 10, but another order can reverse its sign. r²SCAN has no unique form for spins that can tilt. On 60 random magnets with small cells, in the DFT code but with smearing, older PAW data and coarser k-meshes, the spin–orbit part in its multicollinear form, which we trust less, differed from the projected form's by a median of 21%, and had the other sign for 6. In the projected form, second variation came within 10% of self-consistent runs for 56 of the 58 of those that had both."}, "notes": ["The anisotropy is for 0 K, and includes the dipolar energy. We haven't tested the orbital moments against measurements.", "The remaining notes are on the crystal's structure and ground state.", "r²SCAN can give a metal moments that are too large, or that the real one lacks, and can choose the wrong order."], "caution": "Some of these results are doubtful; see the notes after them.", "values": {"anisotropy_constant_MJ_per_m3": 0.0025, "anisotropy_energy_meV_per_magnetic_atom": 0.0007, "easy_axis": "c", "direction_is_clear_of_the_k_point_error": false, "orbital_moments_μB": {"spins along c": {"V1": -0.023, "V2": -0.003, "V3": -0.012, "V4": -0.003, "Cr": -0.004}, "spins along a": {"V1": -0.02, "V2": -0.002, "V3": -0.016, "V4": -0.002, "Cr": -0.003}}}, "structure": {"cell": {"a": 4.888, "c": 25.739}, "sites": [["V", "6c", 0, 0, 0.1673], ["V", "6c", 0, 0, 0.3516], ["V", "6c", 0, 0, 0.4558], ["V", "18h", 0.1652, 0.8348, 0.7411], ["Cr", "3a", 0, 0, 0]], "relaxed_in": "r²SCAN", "starting_structure": "a calculated one from the Open Quantum Materials Database"}, "ground_state": {"method": "r²SCAN", "program": "dft", "energy_above_hull_meV_per_atom": null, "magnetic_order": "ferrimagnetic"}, "notes_on_the_results": {"notes": ["In the calculated order, spins are parallel out to 2.82 Å, and opposed in all of the V1–V3 pairs at 3.04 Å. That leaves out the V atoms with smaller moments. An element's sites are numbered as they come in the structure. The real crystal's pattern can be another.", "Spin–orbit coupling is added to the collinear state by second variation. In r²SCAN the spin moments within atomic spheres are V1 −1.34, V2 −0.16, V3 1.04, V4 0.18, Cr −0.30 μB. The magnetic atoms are taken to be those of V1 and V3.", "The easy axis comes out as c. Spins at right angles to it, along a, cost 0.0007 meV per magnetic atom more, so K = 0.0025 MJ/m³, to within about 0.0027 from the k-points and how they are summed. K is too near its error, so which direction is easier isn't settled.", "In meV per magnetic atom, the energy along a less that along c is made of +0.0001 from spin–orbit coupling in second variation with smearing, −0.0015 from removing the smearing and +0.0021 from the dipolar fields between the atoms (without a sample's shape). Half the change in each element's spin–orbit energy is V −0.0014, Cr +0.0016. That splits what two elements cause together equally between them, and would add up to the first part if second order were exact. The shares leave out what removing the smearing adds, so they are at best a rough guide to which element causes the anisotropy.", "Orbital moments are means over a site's atoms, projected on orthogonalised (Löwdin) atomic orbitals, in second variation, and positive where parallel to the atom's spin.", "The elements' parts nearly cancel, so second variation may be far off a self-consistent result.", "The dipolar part is summed over the spin density of the run without spin–orbit coupling. It leaves out each atom's field on itself, taking an atom to be all the points that lie nearest to it. With touching spheres as the atoms, it would be +0.0007 meV per magnetic atom, in place of +0.0021.", "In its projected form, r²SCAN sees the spin density only along the direction that is being tested, so a tilt of the spins away from that direction has no exchange field.", "By the DFT code's own check, second variation's spin–orbit part may be off even in sign, through terms of higher order in the coupling or too coarse a k-mesh.", "The finest k-mesh has 2,048 points. The directions' energies are summed on it by tetrahedra, which have no smearing but converge more slowly with the k-mesh. The density, the spin and orbital moments and the elements' shares have a Gaussian smearing of 0.1 eV. The PAW data and the cutoff, of 528 eV, are the defaults of the DFT code.", "The remaining notes are on the crystal's structure and ground state.", "The energy above the hull isn't given."]}, "run_times": {"this_property": ["r²SCAN single point (13 atoms, 256 k-points, spin-polarised): 28 s on 4 vCPUs (Intel Xeon).", "NumPy and SciPy, dipolar sum over the spin density: 6 s on 4 vCPUs (Intel Xeon).", "r²SCAN single point with force-theorem magnetic anisotropy, continued from the converged state (13 atoms, 256 k-points, 2,048-point k-mesh for the non-self-consistent bands, spin-polarised): 3.9 min on 4 vCPUs (Intel Xeon).", "Together these used 18 vCPU-minutes."]}}